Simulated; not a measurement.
{"formula": "Na2Hf(OH)6", "space_group": "R-3", "property": "electric field gradients and quadrupole couplings", "method": {"name": "r²SCAN+rVV10", "program": "dft", "known_error": "In our tests on 74 crystals, 83 quadrupole couplings of various elements lay typically 10% from the measured ones, and within 25% four times in five, though small ones can be far off."}, "notes": ["The gradients are for atoms at rest. Vzz is the tensor's principal value of largest size. A coupling is the size of eQVzz/h, for the isotope's tabulated quadrupole moment Q (Stone, IAEA, INDC(NDS)-0833, 2021).", "Spin–orbit coupling is left out, which can move the gradients at and beside Hf. In our tests it moved some heavy elements' by next to nothing, and Bi's in Bi₂Se₃ by over half.", "Our tests had no ²H. Where water or a CH₃, NH₃ or NH₄ group turns, a measured coupling is an average, and can be far smaller.", "The remaining notes are on the crystal's structure and ground state.", "The gap in r²SCAN+rVV10 is typically 20 to 30% too narrow, by our tests."], "structure": {"cell": {"a": 5.913, "c": 14.005}, "sites": [["Na", "6c", 0, 0, 0.332], ["Hf", "3a", 0, 0, 0], ["O", "18f", 0.0037, 0.2966, 0.0819], ["H", "18f", -0.0266, 0.7034, 0.8499]], "relaxed_in": "r²SCAN+rVV10", "starting_structure": "a measured one from the Crystallography Open Database"}, "values": {"sites": {"Na": {"Vzz_1e21_V_per_m2": 0.46, "asymmetry": 0.0, "Vzz_axis": "along c", "isotope": "23Na", "quadrupole_coupling_size_MHz": 1.16, "highest_NQR_line_MHz": 0.582}, "Hf": {"Vzz_1e21_V_per_m2": 2.36, "asymmetry": 0.0, "isotope": "177Hf", "quadrupole_coupling_size_MHz": 193, "highest_NQR_line_MHz": 41.3}, "O": {"Vzz_1e21_V_per_m2": 12.4, "asymmetry": 0.1, "isotope": "17O", "quadrupole_coupling_size_MHz": 7.67, "highest_NQR_line_MHz": 2.3}, "H": {"Vzz_1e21_V_per_m2": 4.35, "asymmetry": 0.02, "isotope": "2H", "quadrupole_coupling_size_MHz": 0.3, "highest_NQR_line_MHz": 0.227}}}, "ground_state": {"method": "r²SCAN+rVV10", "program": "dft", "energy_above_hull_meV_per_atom": 11, "magnetic_order": "none"}, "run_times": {"this_property": ["r²SCAN+rVV10 single point with electric field gradients (15 atoms, 7×7×7 k-mesh): 5 s on 16 vCPUs (AMD EPYC)."]}}